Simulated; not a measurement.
{"formula": "Nb2Ru3Ge2", "space_group": "R3m", "property": "phonon spectrum", "method": {"name": "harmonic phonons by finite displacements in r²SCAN", "program": "The DFT code for the forces and phonopy 4.13 for the interpolation, with our own scripts for the force constants and sums", "known_error": "In our tests of r²SCAN on insulators without moments, the highest optical frequency at Γ, without any longitudinal shift, was typically 1.3% from the measured one (91 crystals) and the entropy at 298 K 1.2% (62), with nine in ten within about 6 and 4%, but one soft polar mode was 30% too low."}, "notes": ["The force constants are from frozen waves at 4 distinct wavevectors, on a superlattice that is at least 8 Å across.", "On a superlattice under 10 Å across the displacements may be off by 5% or more, since it has few of the long waves on which they rest.", "The sums over the modes are given whether or not the crystal survives to each temperature, and leave out anharmonicity and thermal expansion.", "An instability between the calculated wavevectors could be missed, as could a weak one to a uniform strain.", "The Debye temperature is that of a Debye spectrum with the same mean frequency, and can lie far from the usual one, which rests on the sound waves.", "The dispersion's lines are in the reciprocal axes of the conventional cell, and run from Γ up to the wave that doubles the primitive cell. A point with * is interpolated, which is least sure for the lowest branches, and can make a real mode imaginary. On a superlattice under 10 Å across, a low mode with * can be off by half or more, as one was in our test of HfVGe. Without the LO–TO splitting, its longitudinal modes may be too low at ζ = 0, and any interpolated point is less sure.", "Wavevectors q are in the reciprocal axes of the conventional cell.", "The remaining notes are on the crystal's structure and ground state.", "In an intermetallic compound, boride, carbide or silicide of a transition metal, the gap in r²SCAN can be too wide as well as too narrow."], "caution": "Some of these results are doubtful; see the notes after them.", "structure": {"cell": {"a": 4.29, "c": 20.887}, "sites": [["Nb", "3a", 0, 0, 0], ["Nb", "3a", 0, 0, 0.4899], ["Ru", "3a", 0, 0, 0.1223], ["Ru", "3a", 0, 0, 0.6185], ["Ru", "3a", 0, 0, 0.8713], ["Ge", "3a", 0, 0, 0.2527], ["Ge", "3a", 0, 0, 0.7411]], "relaxed_in": "r²SCAN", "starting_structure": "a calculated one from the Open Quantum Materials Database"}, "values": {"has_imaginary_modes": false, "highest_frequency_cm-1": 310, "optical_frequencies_at_gamma_cm-1": [129, 129, 156, 156, 169, 189, 192, 192, 210, 216, 216, 222, 226, 226, 232, 232, 244, 249], "frequencies_at_zone_boundary_cm-1": {"q = (0, 0, 3/2)": [63, 63, 82, 82, 125, 146, 174, 177, 177, 192, 192, 205, 215, 215, 227, 227, 231, 231, 235, 249, 310], "q = (1/2, 0, 1/2)": [113, 123, 126, 132, 146, 149, 158, 166, 171, 176, 191, 192, 198, 218, 223, 235, 239, 243, 247, 269, 279], "q = (0, 1/2, 1)": [120, 121, 126, 137, 146, 148, 161, 167, 167, 170, 180, 195, 199, 223, 230, 230, 242, 247, 250, 254, 280]}, "dispersion_cm-1": {"(ζ, 0, 0)": {"ζ = 0": [0, 0, 0, 129, 129, 156, 156, 169, 189, 192, 192, 210, 216, 216, 222, 226, 226, 232, 232, 244, 249], "ζ = 3/8*": [95, 110, 131, 140, 144, 146, 163, 171, 176, 178, 186, 192, 193, 209, 226, 232, 240, 247, 248, 260, 271], "ζ = 3/4*": [87, 89, 116, 119, 150, 157, 161, 169, 184, 191, 192, 194, 197, 205, 221, 230, 236, 243, 246, 256, 281], "ζ = 9/8*": [64, 66, 99, 103, 116, 160, 170, 173, 181, 189, 195, 203, 210, 210, 226, 228, 228, 238, 238, 244, 295], "ζ = 3/2": [120, 121, 126, 137, 146, 148, 161, 167, 167, 170, 180, 195, 199, 223, 230, 230, 242, 247, 250, 254, 280]}, "(ζ, ζ, 0)": {"ζ = 0": [0, 0, 0, 129, 129, 156, 156, 169, 189, 192, 192, 210, 216, 216, 222, 226, 226, 232, 232, 244, 249], "ζ = 1/6*": [74, 96, 133, 138, 146, 150, 159, 166, 177, 185, 188, 190, 200, 211, 221, 233, 236, 242, 250, 253, 257], "ζ = 1/4*": [103, 125, 135, 140, 149, 162, 165, 169, 170, 175, 182, 190, 200, 214, 217, 232, 242, 249, 251, 257, 268], "ζ = 1/3*": [115, 131, 138, 148, 150, 156, 159, 163, 173, 180, 183, 194, 210, 213, 223, 232, 237, 245, 247, 264, 268], "ζ = 1/2": [120, 121, 126, 137, 146, 148, 161, 167, 167, 170, 180, 195, 199, 223, 230, 230, 242, 247, 250, 254, 280]}, "(0, 0, ζ)": {"ζ = 0": [0, 0, 0, 129, 129, 156, 156, 169, 189, 192, 192, 210, 216, 216, 222, 226, 226, 232, 232, 244, 249], "ζ = 3/8*": [18, 18, 36, 122, 122, 161, 161, 168, 192, 192, 192, 209, 216, 216, 218, 227, 227, 232, 232, 236, 268], "ζ = 3/4*": [35, 35, 71, 108, 108, 166, 169, 169, 186, 192, 192, 208, 216, 216, 222, 227, 227, 232, 232, 238, 290], "ζ = 9/8*": [52, 52, 93, 93, 104, 159, 175, 175, 176, 192, 192, 206, 216, 216, 227, 227, 231, 231, 232, 245, 305], "ζ = 3/2": [63, 63, 82, 82, 125, 146, 174, 177, 177, 192, 192, 205, 215, 215, 227, 227, 231, 231, 235, 249, 310]}}, "density_of_states": {"bin_width_cm-1": 20, "percent_of_modes": [0, 0, 1, 1, 2, 6, 9, 11, 14, 14, 10, 14, 13, 4, 1, 0]}, "mean_frequency_cm-1": 188, "mean_frequency_by_element_cm-1": {"Nb": 193, "Ru": 190, "Ge": 180}, "debye_temperature_of_the_mean_frequency_K": 361, "widest_gap_cm-1": 0, "zero_point_energy_meV_per_atom": 35.0, "vibrational_free_energy_meV_per_atom": {"50 K": 35, "100 K": 32, "200 K": 18, "298 K": -8, "600 K": -129, "1000 K": -348}, "vibrational_entropy_J_per_K_mol_atoms": {"50 K": 1.5, "100 K": 7.8, "200 K": 20.4, "298 K": 29.3, "600 K": 46.1, "1000 K": 58.7}, "isochoric_heat_capacity_J_per_K_mol_atoms": {"50 K": 4.5, "100 K": 14.1, "200 K": 21.3, "298 K": 23.2, "600 K": 24.5, "1000 K": 24.8}, "isochoric_specific_heat_at_298_K_J_per_g_K": 0.256, "mean_on_site_force_constant_N_per_m": {"Nb": 221, "Ru": 230, "Ge": 148}, "rms_displacement_along_one_axis_at_298_K_Å": {"Nb": 0.057, "Ru": 0.055, "Ge": 0.066}, "rms_displacement_along_one_axis_at_0_K_Å": {"Nb": 0.032, "Ru": 0.031, "Ge": 0.038}, "rms_displacement_by_axis_at_298_K_Å": {"Nb": {"c": 0.059, "perpendicular to c": 0.057}, "Ru": {"c": 0.056, "perpendicular to c": 0.054}, "Ge": {"c": 0.069, "perpendicular to c": 0.065}}}, "ground_state": {"method": "r²SCAN", "program": "dft", "energy_above_hull_meV_per_atom": 0, "magnetic_order": "none"}, "notes_on_the_results": {"notes": ["With so small a gap the electrons are smeared by 0.15 eV, as a metal's are, which can put some of them across it.", "The band gap in r²SCAN is too small for Born charges, so the LO–TO splitting is left out near Γ, and the top of each band of modes may be too low. So may the highest frequency, and any gap between the bands may be too wide or not be real.", "The zone's boundary is listed only where a wave doubles the cell. The softest mode there has 61% of its kinetic energy on Ru, 22% on Nb and 17% on Ge, and moves the atoms mostly perpendicular to c. Ru moves furthest.", "The spectrum has no gap wider than 6 cm⁻¹."]}, "run_times": {"this_property": ["r²SCAN single point (7 atoms, 864 k-points): 30 s on 4 vCPUs (AMD EPYC).", "r²SCAN single point, 49 runs: from 20 s (7 atoms, 864 k-points) to 54 s (14 atoms, 432 k-points) on 16 vCPUs, summing to 31 min.", "phonopy, phonon spectrum and thermal properties from given force constants (7 atoms): 2 s on 4 vCPUs (AMD EPYC).", "phonopy, phonon density of states from given force constants (7 atoms): 1 s on 4 vCPUs (AMD EPYC).", "phonopy, phonon dispersion from given force constants (7 atoms): 2 s on 4 vCPUs (AMD EPYC).", "Together these used 8.4 vCPU-hours."]}}